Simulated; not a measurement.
{"formula": "Al7C3N3", "space_group": "P6_3mc", "property": "optical response and colour of a metal", "method": {"name": "r²SCAN", "program": "dft", "known_error": "In our tests on 21 metals, its reflectance near 633 nm missed the measured one by 4 percentage points in the median, but by 19 to 28 in copper, TiN and AuAl₂, and in an earlier test by 38 in VN."}, "notes": ["The spectrum is that of independent particles, without local fields or spin–orbit coupling. The free electrons' damping isn't calculated, but taken as 0.1 eV. The transitions between bands are smeared by 0.1 eV, and their lifetimes, which would smooth peaks and dips, are left out.", "A reflectance is a flat surface's at normal incidence, and the colour is that of its mirror reflection in daylight. They and ε are means over polarisations. The film is free-standing and has that mean ε, and the sunlight is AM1.5G. The sphere is far smaller than the wavelength, and a value for a range is a mean over photon energy.", "The lowest plasmon is taken as the first energy at which ε₁ rises through zero with an ε₂ under 2, or under 5 if that zero is sharp. The strongest peak of energy loss can lie far higher."], "structure": {"cell": {"a": 3.232, "c": 31.858}, "sites": [["Al", "2a", 0, 0, 0], ["Al", "2a", 0, 0, 0.1302], ["Al", "2a", 0, 0, 0.2807], ["Al", "2b", "1/3", "2/3", 0.0726], ["Al", "2b", "1/3", "2/3", 0.2019], ["Al", "2b", "1/3", "2/3", 0.3589], ["Al", "2b", "1/3", "2/3", 0.9206], ["C", "2a", 0, 0, 0.0601], ["C", "2a", 0, 0, 0.3888], ["C", "2b", "1/3", "2/3", 0.1409], ["N", "2a", 0, 0, 0.2231], ["N", "2b", "1/3", "2/3", 0.3012], ["N", "2b", "1/3", "2/3", 0.9773]], "relaxed_in": "r²SCAN", "starting_structure": "a measured one from the Crystallography Open Database"}, "values": {"unscreened_plasma_energy_of_free_electrons_eV": 1.6, "least_unscreened_plasma_energy_over_polarisations_eV": 0.11, "polarisation_of_plasmon_and_onset": "across c", "lowest_plasmon_eV": 0.97, "interband_onset_eV": null, "width_of_clear_window_above_plasmon_eV": 3.23, "reflectance_percent": {"450 nm": 19, "550 nm": 17, "633 nm": 16, "650 nm": 16}, "permittivity_at_633_nm": {"ε1": 5.6, "ε2": 0.37}, "interband_ε2": {"0.5 eV": 2.6, "0.75 eV": 1.7, "1 eV": 0.16, "1.25 eV": 0.11, "1.5 eV": 0.12, "2 eV": 0.37, "3 eV": 1.0, "5 eV": 3.4}, "colour_CIELAB": {"L*": 48, "a*": 1, "b*": -3, "C*": 4}, "sunlight_absorbed_by_an_opaque_piece_percent": 81, "daylight_through_a_10_nm_film_percent": 88, "width_of_hyperbolic_range_eV": 0.62, "absorption_of_a_small_sphere_in_water_um2_per_um3": {"400 to 700 nm": 1.7, "700 to 1350 nm": 1.0}, "mean_interband_ε2_from_800_to_2500_nm": 0.73}, "ground_state": {"method": "r²SCAN", "program": "dft", "energy_above_hull_meV_per_atom": 110, "magnetic_order": "none"}, "notes_on_the_results": {"notes": ["The free electrons' plasma energy is 1.60 eV (2.0 across c and 0.1 along c). The plasmon is given for light polarised across c, where the crystal conducts best. With the transitions between bands, the lowest plasmon lies at 0.97 eV, where that polarisation's ε₁ rises through zero and ε₂, with the free electrons' part, is 0.55. By axis, the lowest plasmons are: 0.97 eV across c and none under 8 eV along c.", "Up to 8 eV, the mean ε₂ of the transitions between bands has local peaks of 1.2 at 3.2 eV and 9.4 at 6.6 eV. For light polarised across c, the ε₂ of the transitions between bands is already over 1 at 0.3 eV, the lowest energy that is looked at, so no onset is given. But it falls under 1 higher up. Counting only energies below 5 eV, it stays there longest from 0.78 eV, and that stretch ends at 4.20 eV. It stays under 1 from the plasmon up to 4.20 eV, which is a clear window of 3.23 eV.", "At 633 nm, depending on the polarisation, it reflects 14% across c and 22% along c, a contrast of 8 points.", "Between 0.5 and 5 eV, a small sphere of it in water absorbs with its most prominent peak at 0.80 eV, where its cross-section for each volume is 34 μm² per μm³ and ε is −3.0 + 1.5i for the polarisation that absorbs most. The sphere's plasmon needs ε₁ near −3.5 and a small ε₂.", "From 0.3 eV, the lowest energy that is looked at, to 0.92 eV the crystal is hyperbolic: ε₁ is negative for one polarisation and positive for another, and in both larger in size than ε₂. The loss matters least at 0.52 eV, where ε is −12 + 5.9i across c and 8.0 + 0.27i along c. Its upper end is set by the negative ε₁, where ε is −0.55 + 0.66i across c."]}, "run_times": {"this_property": ["r²SCAN single point with independent-particle optics (26 atoms, 338 k-points, 95 empty bands): 14 min on 16 vCPUs (Intel Xeon)."]}}